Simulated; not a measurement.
{"formula": "Ga2GeBi", "space_group": "I-42d", "property": "Bader charges", "method": {"name": "r²SCAN+rVV10, with Bader's analysis of the density", "program": "our DFT code", "known_error": "In our tests on over 100 crystals, our DFT code's and VASP's mean charges of an element differed by 0.01 e in the median, and by about 0.3 e at most, in perchlorates, where our DFT code's match a calculation with all the electrons."}, "notes": ["A Bader charge is not an oxidation state: in a salt it's usually smaller, and in an alloy it also counts how the atoms share the space.", "Our own script averages the atoms' charges, and gives any maximum of the density on a bond between two like atoms of a non-metal or metalloid to those atoms.", "Electrons between the atoms, as in an electride, count as an atom's unless the density has a maximum there.", "The values leave out spin–orbit coupling."], "structure": {"cell": {"a": 5.992, "c": 11.919}, "sites": [["Ga", "8d", 0.2074, 0.25, 0.125], ["Ge", "4a", 0, 0, 0], ["Bi", "4b", 0, 0, 0.5]], "relaxed_in": "r²SCAN+rVV10", "starting_structure": "a calculated one from the Alexandria database"}, "values": {"mean_charges_e": {"Ga": 0.26, "Ge": -0.32, "Bi": -0.2}, "mean_basin_volumes_Å3": {"Ga": 21.5, "Ge": 26.6, "Bi": 37.4}}, "ground_state": {"method": "r²SCAN+rVV10", "program": "our DFT code", "energy_above_hull_meV_per_atom": 72, "magnetic_order": "none"}, "notes_on_the_results": {"notes": ["The remaining notes are on the crystal's structure and ground state.", "Spin–orbit coupling takes the ground state's density of states at the Fermi level from 0.52 to 0.41 per eV per atom."]}, "run_times": {"this_property": ["Our DFT code, r²SCAN+rVV10 single point with Bader charges (8 atoms, 432 k-points): 42 s on 4 vCPUs (AMD EPYC)."]}}